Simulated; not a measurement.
{"material": "amorphous Al₆₆Hf₂₄Y₁₀ oxide", "nominal_atomic_percent": {"Al": 25.19, "Hf": 9.16, "O": 61.83, "Y": 3.82}, "how_its_cells_were_made": "The learned potential PET-MAD-S 1.6 cooled 6 melts of about 100 atoms (starting temperature 3500 to 4500 K) at 76 to 98 K/ps, with its pressure corrected to DFT's, to 45% of their starting temperature, and then to 300 K in a few ps. VASP, in r²SCAN+rVV10 without spin, then relaxed each glass's atoms and volume at 0 K. Springs kept the hot anions from pairing. So fast a quench leaves more disorder than a real glass has, and the composition may really crystallise or unmix.", "cell": "Number 5 of 6. One cell's values scatter about the glass's.", "atoms_in_the_cell": {"Al": 26, "Hf": 9, "O": 63, "Y": 4}, "structure": {"method": "A learned potential's quench, last relaxed in r²SCAN+rVV10 by our DFT code.", "cubic_cell_side_angstrom": 10.561, "positions_angstrom": {"Al": [[3.05, 4.41, 3.0], [7.68, 6.65, 8.4], [9.25, 0.94, 8.44], [8.29, 1.76, 3.37], [1.06, 10.45, 2.66], [4.79, 6.75, 9.5], [2.19, 9.75, 0.51], [9.34, 2.59, 5.57], [4.43, 6.57, 1.47], [6.78, 10.37, 1.31], [8.22, 2.61, 0.71], [5.51, 2.89, 3.49], [9.95, 8.86, 8.25], [2.63, 8.26, 8.16], [3.73, 2.33, 0.52], [7.74, 10.36, 6.06], [5.78, 5.77, 4.35], [8.62, 3.58, 8.47], [5.69, 3.73, 6.95], [2.97, 5.45, 7.08], [5.6, 8.1, 6.68], [0.96, 0.38, 6.52], [1.03, 2.45, 4.15], [4.76, 9.5, 9.59], [8.17, 5.77, 5.85], [5.96, 4.33, 10.07]], "Hf": [[2.87, 8.24, 4.8], [1.66, 2.69, 7.89], [6.24, 1.42, 8.74], [10.12, 8.66, 4.9], [4.43, 0.47, 6.2], [0.88, 3.49, 0.41], [0.92, 6.73, 1.85], [0.62, 5.53, 4.98], [3.92, 0.5, 2.87]], "O": [[2.39, 2.68, 9.73], [7.34, 4.12, 0.62], [1.93, 1.19, 3.43], [0.76, 0.22, 0.97], [5.33, 8.17, 8.46], [9.55, 10.05, 9.44], [2.94, 6.1, 2.39], [0.51, 2.0, 5.8], [8.72, 5.26, 7.9], [6.07, 9.69, 6.02], [7.95, 1.14, 1.71], [9.79, 6.83, 5.81], [1.03, 7.41, 3.94], [5.7, 1.99, 6.82], [5.13, 2.7, 10.03], [9.07, 7.53, 9.02], [6.75, 3.61, 8.43], [3.99, 9.84, 4.52], [6.12, 10.49, 10.29], [7.62, 8.91, 1.66], [8.99, 2.41, 7.27], [3.23, 6.57, 8.46], [9.52, 6.91, 1.54], [5.02, 7.25, 5.15], [7.19, 7.16, 6.81], [2.61, 1.18, 6.8], [7.69, 0.27, 7.77], [8.13, 1.23, 5.05], [8.32, 2.04, 9.63], [1.13, 8.22, 0.56], [4.74, 0.21, 8.26], [5.72, 10.25, 2.65], [6.37, 5.96, 9.29], [1.0, 5.43, 0.23], [0.12, 5.19, 3.07], [6.48, 4.78, 5.8], [9.89, 2.38, 3.71], [9.7, 3.29, 1.28], [2.48, 6.37, 5.68], [0.91, 8.0, 8.02], [8.21, 9.12, 4.85], [1.34, 4.69, 7.2], [9.86, 9.84, 6.71], [0.5, 1.07, 8.15], [10.18, 9.62, 3.11], [4.02, 4.12, 7.26], [7.23, 3.17, 3.3], [4.57, 7.93, 0.31], [10.47, 3.63, 9.12], [2.52, 9.39, 2.46], [5.65, 6.63, 2.69], [1.95, 3.93, 4.33], [4.76, 2.27, 2.04], [4.57, 5.34, 0.19], [2.94, 9.35, 9.48], [2.54, 3.4, 1.62], [4.7, 1.68, 4.49], [4.67, 4.43, 3.76], [1.37, 9.6, 5.38], [9.39, 4.39, 5.39], [7.6, 6.24, 4.16], [3.51, 8.77, 6.71], [3.44, 0.55, 0.78]], "Y": [[9.6, 9.1, 0.85], [6.59, 8.45, 3.57], [8.55, 5.13, 2.43], [0.18, 5.95, 8.78]]}}, "density": {"method": "The volume that VASP's r²SCAN+rVV10 gave after the learned potential's quench.", "known_error": "It was 4% from the measured density (root mean square) in 45 oxide glasses and dense films.", "g_per_cm3": 5.18}, "thermal_conductivity": {"method": "Calculated by the harmonic theory of Allen and Feldman, in r²SCAN+rVV10 without spin, by our plane-wave PAW DFT code. That relaxed the cell's atoms again at its volume, to 0.003 eV/Å, and found its force constants by perturbation theory, at 500 eV and Γ. They were interpolated to 4×4×4 wavevectors, with the long-ranged forces of the Born charges. A mode's diffusivity sums its couplings to the others by the heat flux, and we gave that sum's delta function a Gaussian's standard deviation of 1.4 meV, which is four spacings of the lower half of the modes. The modes have Bose–Einstein statistics, and the structure is frozen at every temperature. Anharmonicity, the long free paths of sound waves, any electrons' heat and a film's interfaces are left out.", "known_error": "It usually reads low, and it failed its check on films. For about 55 bulk oxide glasses at room temperature, it gave a median 0.8 of the measured value, and 0.65 to 1.1 for eight in ten. About a quarter of those were measured as diffusivities, which we multiplied by our own heat capacities. For 19 oxide and nitride films the median was 0.8 too, but that range was 0.5 to 1.6, and it predicted the changes between one laboratory's films no better than assuming none. In–Zn and In–Ga–Zn oxides read 0.45 to 0.75, and no oxide of Hf or Zr could be checked. Other temperatures are nearly unchecked, and the cold values can be much lower still, as Si₃N₄'s was at 100 K.", "cautions": ["Some of these results are doubtful; see the notes after them."], "at_300_k_w_per_m_k": 1.03, "along_x_y_and_z_at_300_k_w_per_m_k": [1.03, 1.01, 1.04], "by_temperature_w_per_m_k": {"100 K": 0.413, "150 K": 0.63, "200 K": 0.802, "250 K": 0.931, "300 K": 1.03, "400 K": 1.15, "500 K": 1.22, "600 K": 1.27}, "notes_on_the_results": {"cautions": ["In this cell, some interpolated modes away from Γ are imaginary, and are left out."]}}, "dielectric_response": {"method": "Perturbation theory in r²SCAN+rVV10 by our DFT code, on a shifted 2×2×2 mesh, with the ions' part from the harmonic modes at Γ. One soft mode can dominate that part in a cell.", "known_error": "These weren't themselves checked against measurements. In 356 oxide cells both constants were a median 2% above those of a method in VASP, whose static constant erred by about 25% against measured oxides. That one was 1.6 to 1.8 times too high for five of nine films with much La or Zr, and only 0.4 to 0.6 of the four highest measured constants, those of Nb₂O₅, SrTa₂O₆, LaLuO₃ and a bismuth borate.", "electronic_dielectric_constant": 3.33, "static_dielectric_constant": 11.8, "mean_born_charges_e": {"Al": 2.83, "Hf": 4.58, "O": -2.06, "Y": 3.69}}, "run_times": ["r²SCAN+rVV10 relaxation, perturbation theory with a field and Allen–Feldman sums in our DFT code (102 atoms): 762 s on 16 vCPUs (AMD EPYC)."]}